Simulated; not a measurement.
{"material": "amorphous SiO₂/largely crystalline HfO₂ with an oxide layer of 75% Zr and 25% Sn", "family": "dipole layers between amorphous silica and largely crystalline hafnia", "design": {"dopant": "Zr", "codopant": "Sn", "share": 25}, "added_cations_1e14_per_cm2": {"Sn": 1.81, "Zr": 5.44}, "method": "Learned potentials made this structure. NEP89 quenched the two films, and PET-MAD relaxed them, and then, with every mass set to 25 u, melted the middle of the stack at 5000 K, held it at 3200 K for 4.5 ps, cooled it to 1400 K in 9 ps and then to 100 K, and relaxed it. r²SCAN at 500 eV (PAW, Γ point, dipole correction) then relaxed it for up to 12 steps, towards 0.12 eV/Å. Atoms tagged 0 stayed where the potentials put them, and those tagged 2 moved as one body. The undoped stacks' and crystalline oxides' values were calculated beforehand in the DFT code, with the same PAW files. A threshold shift is the vacuum step of a blank, which is the same stack with a layer of HfO₂, less this stack's.", "check_against_measurements": "This method missed its check: for six elements, differences between mean shifts were 0.32 V off, where 0.25 was allowed and predicting no change gives 0.44. That supports a large change's direction, and not its size. The other quantities are unchecked. No measured shift was compared for Sn. No measured shift was compared for Zr.", "limits": "There is no silicon channel, gate metal or fixed charge, and the layer was put at the interface by hand. The potentials have no explicit long-range electrostatics. PET-MAD's energies favour large dipoles more than r²SCAN's do, so it probably exaggerates differences between layers. The slab's free faces can set its gap. The melt's height is fixed by an assumed volume for each oxide, which the added thickness mostly repeats.", "note": "This is one small glass. Its step scatters from glass to glass by 0.6 to 1.2 V, depending on the layer, so only the mean of many is a prediction. A state's shares are as the DFT code divides it among the atoms, and another division would give other shares.", "zero_of_the_shifts": "The blank only adds HfO₂ to HfO₂, which should shift nothing, yet its vacuum step lies 0.26 ± 0.05 V from that of the stack with no layer, for an unknown cause. So the zero of these shifts is unsure by about that much, and those from the blank were mostly more negative than the measured ones. This layer's mean shift is negative from the blank and positive from the stack with no layer, so the calculation doesn't show which way it moves a threshold.", "threshold_shift_of_all_cells_V": {"mean": -0.15, "standard_error": 0.069, "cells": 124, "mean_from_the_stack_with_no_layer": 0.107}, "r2SCAN": {"vacuum_step_hafnia_less_silica_eV": -1.565, "slab_gap_eV": 3.874, "highest_filled_state_shares": {"O": 0.95, "Si": 0.03, "Hf": 0.0, "Zr": 0.01, "Sn": 0.0}, "lowest_empty_state_shares": {"O": 0.5, "Si": 0.01, "Hf": 0.14, "Zr": 0.13, "Sn": 0.22}, "threshold_shift_V": 0.299, "largest_force_left_eV_per_angstrom": 0.096, "dopants": {"Sn": {"effective_coordination_number": 4.78, "oxygen_bond_angstrom": 1.994, "share_of_its_oxygens_on_Si": 0.1, "share_of_its_oxygens_on_Hf": 0.8}, "Zr": {"effective_coordination_number": 5.54, "oxygen_bond_angstrom": 2.102, "share_of_its_oxygens_on_Si": 0.59, "share_of_its_oxygens_on_Hf": 0.5}}, "Si_O_Si_bridges": 39, "oxygens_on_one_Si": 19, "O_O_bonds": 0}, "structure_from_the_learned_potentials": {"cell_angstrom": [10.5, 10.5, 29.0], "elements": "O O Si O O O O O O Si Si O Si Si Si O O O Si O O O Si O O O Si Si O O Si O O O Si O Si O O Si O O O O O Si O Si O Si Si O O Si Si Si O O O O O Si O O O O Si Si O O O O Hf O O Hf Hf O O Hf O O O Hf O O O O O O O O O Hf O O O Hf Hf O O Hf O Hf O O Hf O Hf O Hf O O O Hf O Hf Hf O O O O O Hf Hf O Hf Hf Hf Hf O O O O O O Hf O O O O Hf O O O O O O O Zr O O Zr Zr Sn O Zr Sn O Zr O O O O O O Zr O", "tags": "011110111000001011111011111000010110111000100010011000110110111011010101211221211111222112112222112221111222212121111222221121121111112211222222111111111111111111111111", "positions_angstrom": [[4.499, 5.243, 7.945], [1.916, 3.065, 9.74], [7.539, 2.958, 13.028], [3.913, 2.099, 14.444], [4.811, 7.021, 13.26], [5.368, 9.921, 7.775], [9.336, 9.608, 16.506], [0.875, 9.015, 10.382], [2.228, 5.995, 13.055], [0.792, 3.009, 8.596], [7.914, 2.068, 6.322], [8.447, 5.785, 8.455], [2.76, 0.124, 5.581], [0.438, 2.083, 5.811], [8.377, 6.31, 9.964], [2.792, 8.955, 5.168], [4.258, 4.679, 12.624], [9.704, 7.18, 10.243], [1.12, 6.981, 13.78], [9.062, 9.352, 11.771], [8.388, 4.926, 10.862], [0.823, 3.657, 5.426], [7.676, 9.327, 12.596], [6.289, 1.114, 9.73], [7.21, 7.813, 13.028], [7.148, 7.117, 10.585], [3.08, 2.007, 10.48], [3.788, 9.513, 7.969], [1.086, 4.467, 7.877], [6.609, 2.054, 5.316], [2.963, 7.455, 5.999], [5.684, 5.094, 10.34], [4.731, 3.863, 5.691], [6.416, 2.226, 12.149], [4.388, 4.699, 9.481], [4.02, 1.155, 5.163], [3.795, 5.802, 13.672], [0.197, 7.601, 12.649], [6.484, 10.088, 11.805], [8.201, 5.135, 6.998], [9.337, 1.757, 5.568], [6.716, 5.608, 6.429], [4.118, 9.761, 14.47], [8.079, 3.522, 7.026], [2.84, 0.066, 7.2], [6.01, 0.874, 8.191], [3.095, 5.465, 10.104], [5.057, 2.26, 5.849], [9.622, 5.495, 6.228], [9.552, 3.774, 11.001], [5.882, 0.993, 11.27], [3.342, 8.028, 7.476], [1.396, 0.926, 5.121], [5.08, 5.308, 6.416], [2.32, 9.744, 10.543], [0.372, 5.399, 16.338], [7.493, 1.018, 7.512], [1.435, 0.49, 14.561], [7.564, 9.995, 14.122], [1.676, 6.366, 6.015], [7.507, 2.426, 14.574], [3.144, 8.828, 15.364], [9.912, 3.084, 9.549], [4.261, 6.503, 5.618], [3.52, 9.263, 9.56], [0.81, 6.35, 17.564], [0.707, 5.04, 6.365], [10.228, 8.311, 11.257], [0.707, 1.94, 7.393], [4.239, 3.08, 9.881], [5.08, 1.998, 7.462], [8.919, 2.8, 12.162], [9.103, 4.762, 22.34], [5.703, 10.329, 20.139], [5.668, 2.368, 19.696], [3.851, 2.176, 23.446], [7.351, 2.176, 23.448], [0.855, 1.644, 17.777], [5.6, 6.125, 23.82], [2.377, 8.938, 18.674], [2.142, 2.215, 19.924], [4.361, 7.697, 18.562], [7.049, 8.168, 19.099], [8.92, 9.074, 18.505], [0.347, 8.899, 22.064], [9.104, 3.32, 23.87], [3.851, 8.898, 22.061], [9.187, 2.06, 19.324], [9.577, 1.549, 15.951], [3.855, 6.176, 21.862], [6.748, 5.614, 17.758], [2.178, 10.202, 20.241], [7.346, 8.897, 22.062], [9.096, 10.011, 22.347], [7.349, 6.178, 21.862], [9.097, 0.876, 23.82], [8.952, 5.062, 20.256], [0.283, 5.945, 19.621], [5.599, 10.014, 22.35], [7.356, 3.648, 22.054], [2.1, 3.318, 23.863], [0.45, 0.942, 19.731], [5.588, 5.412, 20.233], [4.896, 5.982, 16.757], [1.166, 3.972, 16.457], [0.352, 6.179, 21.86], [5.604, 4.764, 22.339], [5.6, 0.88, 23.826], [0.348, 7.421, 23.45], [7.679, 2.824, 17.089], [3.85, 7.422, 23.45], [2.475, 2.444, 12.015], [9.095, 8.566, 23.874], [1.977, 7.372, 19.797], [9.637, 2.955, 17.468], [2.059, 8.052, 14.488], [7.385, 6.181, 19.569], [0.35, 2.175, 23.444], [2.099, 6.122, 23.816], [3.854, 3.646, 22.052], [2.1, 0.876, 23.817], [0.347, 0.928, 21.861], [5.778, 0.69, 16.484], [7.311, 1.33, 19.822], [7.346, 7.422, 23.451], [4.32, 7.911, 16.051], [3.749, 6.184, 19.8], [2.099, 10.01, 22.345], [7.754, 0.554, 15.922], [5.733, 9.376, 18.137], [3.635, 5.08, 18.08], [0.457, 9.715, 18.476], [2.174, 4.888, 20.177], [9.128, 10.179, 20.222], [3.857, 0.928, 21.863], [2.099, 8.565, 23.873], [3.995, 1.261, 19.732], [9.334, 7.26, 19.149], [7.347, 0.928, 21.864], [0.352, 3.648, 22.05], [5.596, 8.569, 23.879], [2.103, 4.762, 22.339], [9.1, 6.124, 23.818], [5.602, 3.322, 23.865], [2.596, 9.69, 12.113], [7.198, 4.55, 13.361], [3.607, 5.56, 15.223], [4.274, 1.025, 11.348], [0.334, 6.132, 14.886], [6.046, 8.258, 14.705], [6.441, 6.359, 15.333], [7.51, 0.141, 18.172], [2.145, 3.622, 18.351], [2.293, 4.447, 11.551], [0.555, 0.195, 16.291], [2.198, 9.386, 16.597], [6.255, 5.944, 12.009], [4.658, 2.234, 16.181], [9.298, 4.813, 16.435], [7.36, 4.4, 15.722], [2.163, 0.758, 9.966], [0.336, 4.534, 11.601], [0.213, 4.091, 18.812], [5.446, 4.024, 16.134], [3.91, 10.26, 18.357], [3.614, 2.29, 17.834], [2.935, 0.776, 13.34], [6.797, 8.932, 16.435]]}, "structure_after_r2SCAN": {"cell_angstrom": [10.5, 10.5, 29.0], "elements": "O O Si O O O O O O Si Si O Si Si Si O O O Si O O O Si O O O Si Si O O Si O O O Si O Si O O Si O O O O O Si O Si O Si Si O O Si Si Si O O O O O Si O O O O Si Si O O O O Hf O O Hf Hf O O Hf O O O Hf O O O O O O O O O Hf O O O Hf Hf O O Hf O Hf O O Hf O Hf O Hf O O O Hf O Hf Hf O O O O O Hf Hf O Hf Hf Hf Hf O O O O O O Hf O O O O Hf O O O O O O O Zr O O Zr Zr Sn O Zr Sn O Zr O O O O O O Zr O", "tags": "011110111000001011111011111000010110111000100010011000110110111011010101211221211111222112112222112221111222212121111222221121121111112211222222111111111111111111111111", "positions_angstrom": [[4.499, 5.243, 7.945], [1.956, 3.105, 9.714], [7.647, 3.046, 13.044], [4.04, 2.251, 14.399], [4.972, 7.108, 13.195], [5.368, 9.921, 7.775], [9.565, 9.715, 16.441], [0.963, 9.1, 10.296], [2.385, 6.148, 12.969], [0.792, 3.009, 8.596], [7.914, 2.068, 6.322], [8.447, 5.785, 8.455], [2.76, 0.124, 5.581], [0.438, 2.083, 5.811], [8.454, 6.378, 9.931], [2.792, 8.955, 5.168], [4.374, 4.759, 12.573], [9.788, 7.248, 10.18], [1.291, 7.148, 13.685], [9.172, 9.461, 11.656], [8.487, 5.028, 10.885], [0.823, 3.657, 5.426], [7.814, 9.43, 12.518], [6.292, 1.184, 9.716], [7.374, 7.918, 12.963], [7.223, 7.195, 10.531], [3.136, 2.083, 10.474], [3.788, 9.513, 7.969], [1.086, 4.467, 7.877], [6.609, 2.054, 5.316], [2.963, 7.455, 5.999], [5.799, 5.145, 10.296], [4.731, 3.863, 5.691], [6.536, 2.303, 12.15], [4.463, 4.775, 9.492], [4.02, 1.155, 5.163], [3.936, 5.906, 13.603], [0.323, 7.728, 12.571], [6.584, 10.176, 11.776], [8.201, 5.135, 6.998], [9.337, 1.757, 5.568], [6.716, 5.608, 6.429], [4.298, 9.902, 14.387], [8.079, 3.522, 7.026], [2.84, 0.066, 7.2], [6.01, 0.874, 8.191], [3.187, 5.574, 10.109], [5.057, 2.26, 5.849], [9.622, 5.495, 6.228], [9.643, 3.86, 11.022], [5.962, 1.083, 11.272], [3.342, 8.028, 7.476], [1.396, 0.926, 5.121], [5.08, 5.308, 6.416], [2.406, 9.803, 10.524], [0.617, 5.579, 16.256], [7.493, 1.018, 7.512], [1.593, 0.61, 14.559], [7.767, 10.105, 14.038], [1.676, 6.366, 6.015], [7.662, 2.516, 14.586], [3.328, 8.963, 15.279], [9.947, 3.119, 9.585], [4.261, 6.503, 5.618], [3.594, 9.254, 9.57], [1.106, 6.514, 17.477], [0.707, 5.04, 6.365], [10.322, 8.397, 11.171], [0.707, 1.94, 7.393], [4.278, 3.18, 9.936], [5.08, 1.998, 7.462], [9.028, 2.886, 12.185], [9.398, 5.018, 22.263], [5.991, 10.558, 20.065], [5.954, 2.584, 19.634], [4.146, 2.432, 23.368], [7.646, 2.432, 23.37], [1.139, 1.862, 17.702], [5.896, 6.381, 23.743], [2.661, 9.151, 18.608], [2.429, 2.444, 19.85], [4.621, 7.918, 18.481], [7.327, 8.366, 19.051], [9.187, 9.268, 18.455], [0.642, 9.155, 21.987], [9.399, 3.576, 23.792], [4.146, 9.154, 21.984], [9.474, 2.265, 19.26], [9.767, 1.682, 15.962], [4.15, 6.432, 21.785], [6.979, 5.811, 17.662], [2.45, 10.425, 20.167], [7.641, 9.153, 21.985], [9.391, 10.267, 22.27], [7.644, 6.434, 21.785], [9.392, 1.132, 23.743], [9.234, 5.289, 20.177], [0.566, 6.148, 19.533], [5.894, 10.27, 22.273], [7.651, 3.904, 21.977], [2.395, 3.574, 23.786], [0.74, 1.182, 19.661], [5.873, 5.635, 20.161], [5.098, 6.135, 16.65], [1.386, 4.138, 16.372], [0.647, 6.435, 21.783], [5.899, 5.02, 22.262], [5.895, 1.136, 23.749], [0.643, 7.677, 23.373], [7.927, 3.109, 17.11], [4.145, 7.678, 23.373], [2.517, 2.509, 11.999], [9.39, 8.822, 23.797], [2.255, 7.585, 19.712], [9.895, 3.16, 17.406], [2.218, 8.22, 14.408], [7.663, 6.378, 19.465], [0.645, 2.431, 23.367], [2.394, 6.378, 23.739], [4.149, 3.902, 21.975], [2.395, 1.132, 23.74], [0.642, 1.184, 21.784], [6.029, 0.888, 16.418], [7.595, 1.542, 19.728], [7.641, 7.678, 23.374], [4.492, 8.019, 15.931], [4.029, 6.396, 19.72], [2.394, 10.266, 22.268], [7.973, 0.651, 15.831], [5.995, 9.564, 18.098], [3.892, 5.283, 18.022], [0.731, 9.959, 18.378], [2.458, 5.11, 20.107], [9.42, 10.394, 20.151], [4.152, 1.184, 21.786], [2.394, 8.821, 23.796], [4.279, 1.492, 19.655], [9.617, 7.442, 19.012], [7.642, 1.184, 21.786], [0.647, 3.904, 21.973], [5.892, 8.825, 23.802], [2.398, 5.018, 22.262], [9.395, 6.38, 23.741], [5.897, 3.578, 23.788], [2.637, 9.797, 12.099], [7.309, 4.635, 13.356], [3.763, 5.68, 15.159], [4.356, 1.124, 11.389], [0.528, 6.297, 14.805], [6.231, 8.392, 14.63], [6.647, 6.524, 15.26], [7.78, 0.325, 18.089], [2.412, 3.829, 18.261], [2.388, 4.522, 11.517], [0.762, 0.34, 16.299], [2.442, 9.536, 16.54], [6.379, 6.007, 11.957], [4.895, 2.398, 16.081], [9.543, 5.024, 16.395], [7.588, 4.59, 15.726], [2.312, 0.806, 9.91], [0.431, 4.62, 11.608], [0.494, 4.285, 18.758], [5.655, 4.195, 16.049], [4.182, 10.477, 18.292], [3.898, 2.502, 17.756], [3.064, 0.894, 13.313], [6.97, 9.108, 16.35]]}, "run_times": ["melt and quench of 2 cells with the learned potential PET-MAD, 64 runs (168 atoms): 4,384 to 7,392 s each on 4 vCPUs (AMD EPYC).", "r²SCAN relaxation, 128 runs (168 atoms): 112 to 1,447 s each on 16 vCPUs (AMD EPYC, Intel Xeon).", "HSE06 single point, 4 runs (168 atoms): 461 to 690 s each on 16 vCPUs (AMD EPYC, Intel Xeon)."]}